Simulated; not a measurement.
{"formula": "Ba3CaNb2O9", "space_group": "P-3m1", "property": "Bader charges", "method": {"name": "r²SCAN, with Bader's analysis of the density", "program": "our DFT code", "known_error": "In our tests on over 100 crystals, our DFT code's and VASP's mean charges of an element differed by 0.01 e in the median, and by about 0.3 e at most, in perchlorates, where our DFT code's match a calculation with all the electrons."}, "notes": ["Sites are numbered by element in the order of the structure's list, and are given only where an element's atoms differ by 0.05 e or more.", "A Bader charge is not an oxidation state: in a salt it's usually smaller, and in an alloy it also counts how the atoms share the space.", "Our own script averages the atoms' charges, and gives any maximum of the density on a bond between two like atoms of a non-metal or metalloid to those atoms.", "The remaining notes are on the crystal's structure and ground state.", "In a wide-gap oxide of Ti, V, Nb, Ta, Mo or W, the gap in r²SCAN is typically 0 to 15% below the measured edge of absorption, by our tests."], "values": {"mean_charges_e": {"Ba": 1.6, "Ca": 1.57, "Nb": 2.83, "O": -1.33}, "charges_of_unlike_sites_e": {"O1": -1.37, "O2": -1.32}, "mean_basin_volumes_Å3": {"Ba": 22.8, "Ca": 10.7, "Nb": 8.9, "O": 13.8}}, "structure": {"cell": {"a": 5.913, "c": 7.303}, "sites": [["Ba", "1a", 0, 0, 0], ["Ba", "2d", "1/3", "2/3", 0.3271], ["Ca", "1b", 0, 0, 0.5], ["Nb", "2d", "1/3", "2/3", 0.8295], ["O", "3e", 0.5, 0, 0], ["O", "6i", 0.177, 0.823, 0.6867]], "relaxed_in": "r²SCAN", "starting_structure": "a calculated one from the Materials Project"}, "ground_state": {"method": "r²SCAN", "program": "our DFT code", "energy_above_hull_meV_per_atom": 0, "magnetic_order": "none"}, "run_times": {"this_property": ["Our DFT code, r²SCAN single point with Bader charges (15 atoms, 240 k-points): 13 s on 4 vCPUs (AMD EPYC)."]}}